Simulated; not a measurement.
{"formula": "AgTaO3", "space_group": "R3c", "property": "the gap and the moments in a hybrid functional", "method": {"name": "a hybrid functional, starting from the crystal as relaxed in r²SCAN", "program": "dft", "settings": {"hybrid": "r2SCANh"}, "run_in": "r²SCANh", "as_run": ["The DFT code calculated the crystal as relaxed in r²SCAN, with no atom moved, in r²SCANh, which has 10% exact exchange at every range, with the rest of exchange and correlation from r²SCAN."], "in_general": "Bands and any moments are made self-consistent in the hybrid from the ground state's magnetic order, with atoms held and without spin–orbit coupling. The less a crystal screens, the more exact exchange it needs. In our tests against 125 nonmagnetic solids' measured gaps, HSE06 was mostly nearer where PBE0 gave under 5 eV, which averaged 0.5 too wide. PBE0 was nearer above. Beyond 6.5 eV both fell short. The DFT code gives the levels and the moments, and our own scripts find the band edges among them."}, "notes": ["The DFT code calculated the crystal as relaxed in r²SCAN, with no atom moved, in r²SCANh, which has 10% exact exchange at every range, with the rest of exchange and correlation from r²SCAN."], "structure": {"cell": {"a": 5.522, "c": 13.766}, "sites": [["Ag", "6a", 0, 0, 0], ["Ta", "6a", 0, 0, 0.2511], ["O", "18b", -0.0006, 0.4417, 0.4982]], "relaxed_in": "r²SCAN", "starting_structure": "a measured one from the Crystallography Open Database"}, "values": {"band_gap_by_r²SCANh_in_eV": 3.18}, "notes_on_the_results": {"notes": ["Band gap (r²SCANh): 3.18 eV, indirect, from a point near k = (0.53, 0, 0.11) to the zone-boundary point k = (0, 0.5, 1). The least direct gap is 3.27 eV, at the zone-boundary point k = (0, 0.5, 1). r²SCAN's own gap is 2.34 eV, and its least direct gap is 2.43 eV. Here k is in the reciprocal axes of the conventional cell."]}, "run_times": {"this_calculation": ["r²SCANh single point with band energies (10 atoms, 4×4×4 k-mesh, bands at 2 k-points): 19 s on 16 vCPUs (AMD EPYC)."]}}